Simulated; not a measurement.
{"title": "A matched pair for the selective deposition of HfO₂: Hf(MeCp)₂Me(OMe), with aniline as the inhibitor, on Cu(111) and on SiO₂", "precursor": "Hf(MeCp)₂Me(OMe) [methoxo(methyl)bis(methylcyclopentadienyl)hafnium]", "inhibitor": "aniline", "co-reactant": "H₂O [water]", "series": ["Selective deposition: each precursor, after aniline, on two surfaces. The first is bare Cu(111), and the second is amorphous SiO₂ with 4.1 OH per nm²", "Selective deposition: Hf(MeCp)₂Me(OMe) [methoxo(methyl)bis(methylcyclopentadienyl)hafnium], after each inhibitor, on two surfaces. The first is bare Cu(111), and the second is amorphous SiO₂ with 4.1 OH per nm²"], "method": "Plane-wave PAW DFT, on periodic slabs. Learned potentials quenched any glass and proposed the poses and paths, and r²SCAN+rVV10 refined the lowest, so it gives the structures, bond lengths and charges. The other functionals' energies are single points on those structures, with hybrids only where the slab has a gap. A lower pose or path may exist, and only a few sorts of first reaction were searched. On a layer those were up to three sorts at what is left of the surface, and one attack on the inhibitor.", "known_errors": "Such calculations failed our test of whether they predict a measured selectivity. A kinetic rule, which we fixed beforehand, turned their energies into a call of growth on one surface, on the other, or with no selectivity. It was right for 22 of 50 published cases (44%), where always saying “no selectivity” is right for 25. Of the 25 selective cases it got 6 and had 3 backwards, and it called 9 of the other 25 selective. Where all the functionals agreed it was right for 19 of 38. On 24 further cases it got 11, as does that same guess. This tests the slabs, the energies and that rule together, and says nothing of any one energy's accuracy. The simpler comparisons of rates that are given here weren't tested themselves, and neither they nor the methods' agreement should be read as a forecast of whether or where a film grows. Each surface is one small, ideal patch, which is taken to stay as it is. A rate is that of the most reactive site that was found, however scarce, so a face with few such sites can seem as reactive as one with many. Steps, grain boundaries, dirt, later reactions, the precursor's decomposition in the gas and the growth of nuclei are left out, so a ratio of first steps' rates isn't a film's selectivity. This method's transition states missed our check against measurements: r²SCAN+rVV10 put 18 of 19, mostly of small molecules on silicon and metals, lower against the gas than experiments do, and was off by 0.38 eV on average (76% of their mean size, or 3.7 decades in a rate at 250 °C), and rev-vdW-DF2 by 0.30 eV (59%). A second check judged r²SCAN+rVV10's mean errors by pass marks that we fixed beforehand. Its measurements are mostly of small molecules, and its desorptions mostly of weakly bound ones, near 200 K. The 55 free-energy barriers to desorption from metals were 22% off, mostly too high, which passes, but is no better than guessing one value for all (rev-vdW-DF2 was 30% off, mostly too low, and misses). Without Au and Ag r²SCAN+rVV10's error is 32%, which would miss. The 31 on bare oxides and graphite were 18% off, which passes (rev-vdW-DF2 was 29% off, and misses). The 20 prefactors of desorption were 1.5 decades off, mostly too high, which only just passes, but is no better than guessing one value for all. The 16 free-energy barriers to a first reaction on metals were 26% off, mostly too low, which misses (rev-vdW-DF2 was 26% off, mostly too low, and misses). The 14 free-energy barriers to a layer's decomposition on metals were 51% off, mostly too high, which misses, and is no better than guessing one value for all (rev-vdW-DF2 was 50% off, and misses). The worst was four times too high, in a perfect layer that left its fragments no free site, and 3 more layers gave no value. The 10 chances that a precursor reacts at a collision were 4.2 decades off, too high in 8, which misses, and is no better than guessing one value for all (rev-vdW-DF2 was 4.0 decades off, too high in 8, and misses). About half of those references are our estimates from the dose that saturates a face, whereas the calculation is for its best site. The 12 chances that H₂ or CH₄ reacts at a collision with a metal were 1.6 decades off, too high in 12, which passes (rev-vdW-DF2 was 1.0 decades off, too high in 10, and passes). The 43 full layers' densities were 27% off, which misses. On metals the outcome was right for 42 of 43 molecules that react on heating, and 18 of 27 that leave whole, which misses. Another 5 of its slowest cases hadn't ended. No rate was checked for a precursor of Mo, Ru or Hf, on a native oxide, or for any precursor on a layer. The SiO₂ slab isn't in its lowest form. The values here count from the slab as it was prepared, unless they say otherwise.", "definitions": "Energies are electronic ones, in eV, with no zero-point term. A binding energy, a top and a reaction energy count from the surface and the molecule apart, and are negative where they lie lower. A reaction's top is its highest saddle, or what stands in for one, and its products may lie higher still. Its barrier is that top above the whole molecule's bound state, as it's given. No barrier was searched between that state and the gas or a path's start, so the desorption barrier is taken as the binding's size. A reaction's values are those of the site where its path was followed, and its product may lie lower at another. A table of the fastest reaction's rates takes each method's own fastest at each temperature. But on a layer each reaction's way in from the gas was followed too, and gives the top where it's the harder step. A layer's loss counts from the intact layer, with any co-reactant apart. It's that of one of the better-held molecules, so a weaker one may go sooner, and the last ones later. A method that has no value for it is given r²SCAN+rVV10's in the fates. Those and the uptakes are a freshly dosed layer's, before any co-reactant. A star marks what is bound to the surface, and ·H a molecule or ligand that has taken up a hydrogen.", "rates": {"about": "Rates are by transition-state theory, from each named method's energies on r²SCAN+rVV10's structures, with a value for each temperature. The spread is the range of the methods' logarithms. rev-vdW-DF2 and optB88-vdW are close kin, so their agreement shows little. Gases are ideal, with their translation, rigid rotation, symmetry number and spin. Calculated vibrations are r²SCAN+rVV10's harmonic ones, of the whole molecule and of the surface's light atoms that it engages. A small imaginary one counts as real, and any under 50 cm⁻¹ is raised to that. Estimated vibrations come from a rule of ours, which turns a gas's rigid motions into soft vibrations and is fitted to calculated ones, so their prefactors are only typical ones. On 919 calculated states, most of them outside that fit, it misses the free energy's thermal part by 12% on average (about 13-fold in a rate at 280 °C), and by far more with bulky ligands, so it's shifted to match a like calculated state where there is one. For a bulky precursor that is bonded or reacting on an insulator's layer, that shift instead comes from fits of ours to how tightly its structure is held, made on about 4,000 calculated states. With each face left out in turn, they miss those states' thermal part by 5% on average (about threefold in a rate at 250 °C). They're less sure in the most crowded states, and at a top that is no saddle. On a conductor's layer the same fits are used, and are less sure, since they were made on insulators. They're corrected there by half of their mean miss on the clean face, for that precursor or else for others. Every site is taken to cover 0.2 nm², to match the calculated one, to ignore its neighbours and to trap each molecule that strikes it while it's empty. Desorption follows from that by detailed balance. “At once” marks a constant over kT/h, about 10¹³ s⁻¹, where this theory fails and no spread is given. A reaction's rate is how fast an unreacted site is converted for good, if that were its only reaction. A product can fall back until its by-product leaves, or until a further step uses it up, which is assumed to take a second. Only the time that a site spends unreacted is counted, so a rate can exceed that step's. A layer's group that leaves as a molecule counts as lost only once it's in the gas. An H atom that splits off an arriving molecule on a metal is assumed not to return. The rate includes the wait for a molecule, so it can't exceed the collisions, and methods that all reach that limit may still differ on the barrier. Tunnelling, other conformers and a weakly bound molecule's free gliding are left out, so the spread isn't the whole error. These are single steps on an ideal face, and not rates of growth.", "celsius": [150, 250, 350], "pressures_Pa": {"precursor": 10, "inhibitor": 100, "co-reactant": 100}}, "surfaces": {"Cu(111)": {"is": "bare Cu(111)", "work_function_eV": {"r²SCAN+rVV10": 4.94}}, "SiO₂": {"is": "amorphous SiO₂ with 4.1 OH per nm²", "note": "This is one patch of 1.5 nm² of one glass, whose sites differ from each other and from other patches'. It has strained small rings, and hollows about 5 Å deep.", "its_form_here": "These are the values of another form of the surface, 0.02 eV below the prepared one in r²SCAN+rVV10, to which it relaxed once a molecule was taken off.", "slab's_band_edges_from_the_vacuum_eV": {"r²SCAN+rVV10": {"highest_filled": -7.93, "lowest_empty": -1.73}, "HSE06-D3(BJ)": {"highest_filled": -8.87, "lowest_empty": -1.54}}}}, "precursor_on_the_clean_surfaces": {"Cu(111)": {"cell": "1.48 nm², 108 atoms before the gas, 3×3 k-points and 540 eV", "whole_molecule": {"held_by": "no bond or hydrogen bond, going by distances", "shortest_distances_Å": {"its H to the face's Cu": 1.98}, "bader_charge_of_the_bound_molecule_e": 0.03, "binding_energy_eV": {"r²SCAN+rVV10": -1.19, "rev-vdW-DF2": -0.87, "optB88-vdW": -1.08, "spread": "0.32 eV (27%)"}, "vibrations": "calculated", "desorption": {"log10_prefactor_per_second_at_250_C": 18.1, "log10_rate_constant_per_second": {"r²SCAN+rVV10": [4.6, 7.2, 9.0], "rev-vdW-DF2": [8.3, 10.2, 11.5], "optB88-vdW": [5.9, 8.3, 9.8], "spread": [3.7, 3.0, 2.5]}}}, "fastest_reaction_by_r²SCAN+rVV10_at_250_C": {"equation": "Hf(MeCp)₂Me(OMe) → C₁₄H₁₉HfO* + H*, by C–H scission", "doubts": ["Some of these results are doubtful; see the notes after them."], "sort": "scission of one of its C–H bonds", "lengths_at_its_top_Å": {"C–H, parting": 1.7}, "bader_charge_of_the_gas's_atoms_at_its_end_e": -0.62, "reaction_energy_eV": {"r²SCAN+rVV10": -1.23, "rev-vdW-DF2": -0.53, "optB88-vdW": -0.6, "spread": "0.70 eV (57%)"}, "vibrations": "calculated", "log10_prefactor_per_second_at_250_C": 10.9, "notes_on_the_results": {"doubts": ["By r²SCAN+rVV10 at 250 °C its H could return within a second, so its rate holds only if that H is carried off.", "Its reaction energy is that of a lower form of the product, to which no way was calculated."]}}, "other_reactions": [{"equation": "Hf(MeCp)₂Me(OMe) → Hf(MeCp)₂(OMe)* + Me*", "doubts": ["Some of these results are doubtful; see the notes after them."], "r²SCAN+rVV10": {"reaction_energy_eV": -1.2}, "notes_on_the_results": {"doubts": ["Its top is a constrained structure, and no saddle.", "At 250 °C its product mostly falls back."]}}]}, "SiO₂": {"cell": "1.45 nm², 101 atoms before the gas, 1×1 k-points and 540 eV", "whole_molecule": {"held_by": "1 hydrogen bond between its O and the face's H", "shortest_distances_Å": {"its O to the face's H": 1.56}, "its_most_stretched_bond": "Hf–O, by 4%", "bader_charge_of_the_bound_molecule_e": 0.09, "binding_energy_eV": {"r²SCAN+rVV10": -1.55, "rev-vdW-DF2": -1.45, "optB88-vdW": -1.84, "HSE06-D3(BJ)": -1.7, "ωB97M-V": -1.61, "spread": "0.39 eV (25%)"}, "vibrations": "calculated", "desorption": {"log10_prefactor_per_second_at_250_C": 20.0, "log10_rate_constant_per_second": {"r²SCAN+rVV10": [2.6, 6.0, 8.2], "rev-vdW-DF2": [3.8, 6.9, 9.0], "optB88-vdW": [-0.9, 3.1, 5.8], "HSE06-D3(BJ)": [0.8, 4.5, 6.9], "ωB97M-V": [1.9, 5.4, 7.7], "spread": [4.7, 3.8, 3.2]}}}, "fastest_reaction_by_r²SCAN+rVV10_at_250_C": {"equation": "O–H* + Hf(MeCp)₂Me(OMe) → O–Hf(MeCp)₂(OMe)* + CH₄", "doubts": ["Some of these results are doubtful; see the notes after them."], "sort": "exchange of its Me with the face's O–H", "lengths_at_its_top_Å": {"O–H, parting": 1.29, "Hf–C, parting": 2.41, "H–C, forming": 1.38, "Hf–O, forming": 3.57}, "reaction_energy_with_the_by_product_in_the_gas_eV": {"r²SCAN+rVV10": -2.88, "rev-vdW-DF2": -2.74, "optB88-vdW": -3.15, "HSE06-D3(BJ)": -2.94, "ωB97M-V": -2.95, "spread": "0.41 eV (14%)"}, "desorption_barrier_of_the_by_product_eV": "The products lie under 0.1 eV higher apart than where the path ended, which may be a strained state.", "vibrations": "calculated and estimated", "log10_prefactor_per_second_at_250_C": 12.4, "notes_on_the_results": {"doubts": ["Another proposed path, which might be lower, came to nothing in DFT."]}}, "other_reactions": [{"equation": "O–H* + Hf(MeCp)₂Me(OMe) → O–Hf(MeCp)₂Me* + MeOH", "r²SCAN+rVV10": {"reaction_energy_with_the_by_product_in_the_gas_eV": -1.07}}]}}, "inhibitor_on_the_clean_surfaces": {"Cu(111)": {"cell": "0.88 nm², 64 atoms before the gas, 4×4 k-points and 510 eV", "whole_molecule": {"held_by": "1 bond between its N and the face's Cu", "shortest_distances_Å": {"its N to the face's Cu": 2.21}, "bader_charge_of_the_bound_molecule_e": 0.06, "binding_energy_eV": {"r²SCAN+rVV10": -1.18, "rev-vdW-DF2": -0.86, "optB88-vdW": -0.96, "spread": "0.32 eV (27%)"}, "vibrations": "calculated", "desorption": {"log10_prefactor_per_second_at_250_C": 17.2, "log10_rate_constant_per_second": {"r²SCAN+rVV10": [4.3, 6.8, 8.4], "rev-vdW-DF2": [8.1, 9.8, 11.0], "optB88-vdW": [6.9, 8.9, 10.2], "spread": [3.8, 3.0, 2.6]}}}, "fastest_reaction_by_r²SCAN+rVV10_at_250_C": {"equation": "aniline → NHPh* + H*, by N–H scission", "doubts": ["Some of these results are doubtful; see the notes after them."], "sort": "scission of its N–H bond", "lengths_at_its_top_Å": {"N–H, parting": 1.62}, "bader_charge_of_the_gas's_atoms_at_its_end_e": -0.78, "reaction_energy_eV": {"r²SCAN+rVV10": -0.78, "rev-vdW-DF2": -0.26, "optB88-vdW": -0.29, "spread": "0.52 eV (67%)"}, "vibrations": "calculated", "log10_prefactor_per_second_at_250_C": 12.5, "notes_on_the_results": {"doubts": ["By r²SCAN+rVV10 at 250 °C its H could return within a second, so its rate holds only if that H is carried off.", "Its reaction energy is that of a lower form of the product, to which no way was calculated."]}}, "other_reactions": [{"equation": "aniline → C₆H₆N* + H*, by C–H scission", "r²SCAN+rVV10": {"reaction_energy_eV": -0.48}}]}, "SiO₂": {"cell": "1.45 nm², 101 atoms before the gas, 1×1 k-points and 540 eV", "whole_molecule": {"held_by": "1 hydrogen bond between its N and the face's H", "shortest_distances_Å": {"its N to the face's H": 1.73}, "bader_charge_of_the_bound_molecule_e": 0.11, "binding_energy_eV": {"r²SCAN+rVV10": -1.13, "rev-vdW-DF2": -1.03, "optB88-vdW": -1.3, "HSE06-D3(BJ)": -1.16, "ωB97M-V": -1.17, "spread": "0.27 eV (24%)"}, "vibrations": "calculated", "desorption": {"log10_prefactor_per_second_at_250_C": 17.4, "log10_rate_constant_per_second": {"r²SCAN+rVV10": [5.1, 7.5, 9.0], "rev-vdW-DF2": [6.3, 8.5, 9.9], "optB88-vdW": [3.1, 5.8, 7.7], "HSE06-D3(BJ)": [4.7, 7.2, 8.8], "ωB97M-V": [4.7, 7.1, 8.7], "spread": [3.2, 2.7, 2.2]}}}, "fastest_reaction_by_r²SCAN+rVV10_at_250_C": {"equation": "OH* + aniline → NHPh* + H₂O", "doubts": ["Some of these results are doubtful; see the notes after them."], "sort": "condensation of its N–H with the face's O–H group", "lengths_at_its_top_Å": {"N–H, parting": 1.34, "O–H, parting": 1.34, "Si–N, forming": 1.85, "H–O, forming": 1.18}, "desorption_barrier_of_the_by_product_eV": {"r²SCAN+rVV10": 0.5, "rev-vdW-DF2": 0.38, "optB88-vdW": 0.46, "HSE06-D3(BJ)": 0.39, "ωB97M-V": 0.47, "spread": "0.12 eV (24%)"}, "vibrations": "calculated", "log10_prefactor_per_second_at_250_C": 11.8, "notes_on_the_results": {"doubts": ["An approximate top stands in for its transition state, so its rate is rough.", "Its top is a saddle that a separate search of ours found, and wasn't converged again here."]}}, "other_reactions": [{"equation": "aniline → NHPh* + H*, by N–H scission, opening one of the face's Si–O bonds", "r²SCAN+rVV10": {"reaction_energy_eV": -0.46}, "notes_on_the_results": {"doubts": ["At 250 °C its product mostly falls back."]}}]}}, "inhibitor_layers": {"Cu(111)": {"form": "a layer of C₆H₆N from aniline, held by N–Cu bonds (aniline → C₆H₆N* + ½ H₂)", "height_Å": 6.4, "bonds_to_the_face": {"N–Cu": {"for_each_molecule": 2.0, "mean_Å": 2.04}}, "share_of_the_face_hidden_from_above": 1.0, "widest_opening_from_above_Å": 0.1, "widest_opening_with_one_missing_Å": 1.8, "energy_of_adding_the_first_eV": {"r²SCAN+rVV10": -0.46, "rev-vdW-DF2": -0.1, "optB88-vdW": -0.18, "spread": "0.36 eV (78%)"}, "loss_by_H₂O": {"equation": "C₆H₆N* + H₂O → aniline + OH*", "doubts": ["Some of these results are doubtful; see the notes after them."], "reaction_energy_with_the_by_product_in_the_gas_eV": {"r²SCAN+rVV10": 0.24, "rev-vdW-DF2": 0.18, "optB88-vdW": 0.34, "spread": "0.16 eV (67%)"}, "the_same_with_the_product_settled_to_a_lower_form_which_the_rates_do_not_use_eV": {"r²SCAN+rVV10": 0.1, "rev-vdW-DF2": 0.03, "optB88-vdW": 0.17, "spread": "0.14 eV (140%)"}, "vibrations": "calculated", "log10_rate_per_molecule_per_second": {"r²SCAN+rVV10": [0.7, 0.9, 1.0], "rev-vdW-DF2": [-0.9, -0.4, 0.0], "optB88-vdW": [-0.5, 0.0, 0.3], "spread": [1.6, 1.3, 1.0]}, "notes_on_the_results": {"doubts": ["The layer is crowded, in that its weakest molecule gains 0.6 eV less than a lone one in r²SCAN+rVV10. Any one molecule's loss can relieve that, so a fast loss may only thin the layer."]}}, "notes_on_the_results": {"doubts": ["At 200 °C, with the inhibitor at 100 Pa and what it gives off at 0.1 Pa, this layer's free energy is about 1.2 eV a cell above that of the clean face, by r²SCAN+rVV10 and a lone molecule's thermal terms. So it would fill only with more of the inhibitor, or less of that gas."]}}, "SiO₂": {"form": "a layer of C₆H₆N from aniline, held by N–Si bonds, in place of some of the face's OH (aniline + OH* → C₆H₆N* + H₂O)", "molecules_in_the_cell": 5, "molecules_per_nm2": 3.4, "height_Å": 3.9, "bonds_to_the_face": {"N–Si": {"mean_Å": 1.7}}, "hydrogen_bonds": {"the face's O–H to its N": {"for_each_molecule": 0.2, "mean_Å": 1.78}, "its N–H to the face's O": {"for_each_molecule": 0.2, "mean_Å": 2.17}}, "share_of_the_face_hidden_from_above": 0.81, "widest_opening_from_above_Å": 3.2, "widest_opening_with_one_missing_Å": 4.3, "energy_of_adding_the_first_eV": {"r²SCAN+rVV10": 0.11, "rev-vdW-DF2": 0.12, "optB88-vdW": -0.07, "HSE06-D3(BJ)": -0.05, "ωB97M-V": 0.0, "spread": "0.19 eV (173%)"}, "notes_on_the_results": {"doubts": ["By r²SCAN+rVV10 this form wouldn't be taken up in 100 s at 100 Pa and then stay for a second, between 100 and 300 °C, so the layer may not form.", "At 200 °C, with the inhibitor at 100 Pa and what it gives off at 0.1 Pa, this layer's free energy is about 0.4 eV a cell above that of a layer of 1 molecule, by r²SCAN+rVV10 and a lone molecule's thermal terms. So it would fill only with more of the inhibitor, or less of that gas."]}}}, "precursor_on_a_full_layer": {"Cu(111)": {"note": "These take the layer as given, though r²SCAN+rVV10 doesn't show it to stay at 350 °C.", "cell": "1.48 nm², with 212 atoms in the slab and its layer, 2×2 k-points and a cutoff of 540 eV", "not_searched": ["The clean face's reaction Hf(MeCp)₂Me(OMe) → C₁₄H₁₉HfO* + H*, by C–H scission wasn't searched here.", "The products of scission of its Hf–Me bond didn't keep their bonds as DFT relaxed them."], "whole_molecule": {"held_by": "no bond or hydrogen bond, going by distances", "shortest_distances_Å": {"its H to an inhibitor's H": 2.2}, "height_of_its_Hf_above_the_undisturbed_layer's_highest_heavy_atom_Å": 4.1, "bader_charge_of_the_bound_molecule_e": 0.0, "binding_energy_eV": {"r²SCAN+rVV10": -0.61, "rev-vdW-DF2": -0.55, "optB88-vdW": -0.82, "spread": "0.27 eV (44%)"}, "vibrations": "estimated", "desorption": {"log10_rate_constant_per_second": {"r²SCAN+rVV10": [12.9, "at once", "at once"], "rev-vdW-DF2": ["at once", "at once", "at once"], "optB88-vdW": [10.3, 11.9, 13.0]}}}}, "SiO₂": "It wasn't calculated, since this layer isn't shown to stay at any of these temperatures, by any of the methods."}, "precursor_on_a_layer_with_one_molecule_missing": {"Cu(111)": {"note": "These take the layer as given, though r²SCAN+rVV10 doesn't show it to stay at 350 °C.", "cell": "1.48 nm², with 199 atoms in the slab and its layer, 2×2 k-points and a cutoff of 540 eV", "not_searched": ["The clean face's reaction Hf(MeCp)₂Me(OMe) → C₁₄H₁₉HfO* + H*, by C–H scission wasn't searched here."], "whole_molecule": {"held_by": "no bond or hydrogen bond, going by distances", "shortest_distances_Å": {"its H to an inhibitor's C": 2.57}, "height_of_its_Hf_above_the_undisturbed_layer's_highest_heavy_atom_Å": 4.1, "bader_charge_of_the_bound_molecule_e": 0.0, "binding_energy_eV": {"r²SCAN+rVV10": -0.62, "rev-vdW-DF2": -0.55, "optB88-vdW": -0.84, "spread": "0.29 eV (47%)"}, "vibrations": "estimated", "desorption": {"log10_rate_constant_per_second": {"r²SCAN+rVV10": [12.7, "at once", "at once"], "rev-vdW-DF2": ["at once", "at once", "at once"], "optB88-vdW": [10.1, 11.7, 12.9]}}}}, "SiO₂": "It wasn't calculated, since this layer isn't shown to stay at any of these temperatures, by any of the methods."}, "comparison": {"about": "These are calculated steps on ideal slabs, and no forecast of whether or where a film grows, even where the methods agree. A rule that we built on such steps called 22 of 50 published cases of selective deposition rightly (44%), where always saying “no selectivity” gets 25. What follows comes from the same states as the rates above. The precursor's uptake is how often an empty site gains it for at least a second. Where the bound molecule stays that long, every collision is assumed to count, less any that a calculated saddle before that state turns back. Otherwise it's the collisions times the chance of its likeliest reaction that leaves its central atom there. It has a range where a product can fall back or carry that atom off, or where the whole molecule, if it ignored its neighbours, would fill most sites but leaves within a second, as the further step that uses that state up takes a second or no time. Where r²SCAN+rVV10 has a by-product leave within that second, its calculated exit is the further step, and gives no range. By our own criterion the inhibitor stays where a lone molecule takes the layer's form within 100 s at 100 Pa, and then can't return to the gas within a second. A form that loses an H to a metal, or an acidic one to a bare metallic nitride's N or a metal's adsorbed O (whose hop to the metal is assumed), stays instead unless it's over 0.2 eV uphill in free energy, with that H adsorbed or gone as H₂ at 0.1 Pa, and always where we lack the H's energy. The layer is then taken to be complete, unless heat removes one of its molecules, or takes one over the top of a scission on a metal (other than a β hydrogen's), within a second, which may only thin it, and the precursor then has no rate. Nor has it where a form that wouldn't last crosses such a top, or loses one of two fragments other than H, sooner than it returns to the gas. Otherwise, where no form stays the surface is taken to be clean, though a few molecules may still break there, and where only another form does, whose layer wasn't calculated, the precursor has no rate. A layer is full by our own cut-off on what a further molecule gains, and a missing molecule's site is as it was before the inhibitor came. Further bonds, cross-links and reactions of a molecule's leftover ligands are left out, and only a few sorts of loss were searched. A form that has given off a by-product is assumed not to return, though on a hydroxylated oxide it might, by taking a neighbouring OH's proton.", "the_inhibitor's_fate": {"Cu(111)": {"note": "These leave out its decomposition, which has no calculated rate.", "r²SCAN+rVV10": ["stays but may not fill its layer", "stays only if its by-product can't return", "doesn't stay"], "rev-vdW-DF2": ["doesn't stay", "doesn't stay", "doesn't stay"], "optB88-vdW": ["doesn't stay", "doesn't stay", "doesn't stay"]}, "SiO₂": {"r²SCAN+rVV10": ["reacts too slowly to stay", "reacts too slowly to stay", "reacts too slowly to stay"], "rev-vdW-DF2": ["reacts too slowly to stay", "reacts too slowly to stay", "reacts too slowly to stay"], "optB88-vdW": ["reacts too slowly to stay", "reacts too slowly to stay", "reacts too slowly to stay"], "HSE06-D3(BJ)": ["reacts too slowly to stay", "reacts too slowly to stay", "reacts too slowly to stay"], "ωB97M-V": ["reacts too slowly to stay", "reacts too slowly to stay", "reacts too slowly to stay"]}}, "log10_of_the_precursor's_uptake_on_Cu(111)_over_that_on_SiO₂": {"without the inhibitor": {"r²SCAN+rVV10": ["-5.2 to 0.0", "-5.1 to -0.1", "-4.3 to 0.0"], "rev-vdW-DF2": ["-11.7 to -3.4", "-10.0 to -3.3", "-8.3 to -2.7"], "optB88-vdW": ["-10.3 to -2.1", "-9.7 to -3.1", "-9.2 to -3.6"], "spread": [6.5, 4.9, 4.9]}}, "at_250_C": {"the inhibitor": "By r²SCAN+rVV10, on Cu(111) the inhibitor stays only if its by-product can't return, and on SiO₂ it reacts too slowly to stay. On Cu(111) the layer's form lasts only if the H that it loses is carried off. On Cu(111) H₂O removes a better-held molecule of the layer in about 10^-1 s (C₆H₆N* + H₂O → aniline + OH*, +0.2 eV), which may only thin it, as it's crowded. What that leaves can differ from the calculated gap. On Cu(111) the full layer's free energy is about 1.7 eV a cell above that of the clean face, with its by-product at 0.1 Pa, so it may not fill. On Cu(111) no rate is given for the layer's loss by heat. On SiO₂ the inhibitor would react in about 10^4.9 s, so a longer dose or a slightly lower barrier would leave some of it. On SiO₂ the inhibitor's own barrier is rough, as its top is no saddle. By rev-vdW-DF2 and optB88-vdW, on Cu(111) it doesn't stay.", "without the inhibitor": "By r²SCAN+rVV10, on Cu(111) the precursor is taken up by reacting (Hf(MeCp)₂Me(OMe) → C₁₄H₁₉HfO* + H*, by C–H scission), at about 10^-2 s⁻¹, or at very roughly 10^3 s⁻¹ if the product of another path (Hf(MeCp)₂Me(OMe) → Hf(MeCp)₂(OMe)* + Me*), which can fall back, is used up at once. On Cu(111) that holds only if the H that it loses doesn't return. On SiO₂ the precursor is taken up by reacting (O–H* + Hf(MeCp)₂Me(OMe) → O–Hf(MeCp)₂(OMe)* + CH₄), at about 10^3 s⁻¹. Its calculated uptake is left undecided between the two by r²SCAN+rVV10, but at least tenfold faster on SiO₂ by rev-vdW-DF2 and optB88-vdW."}}, "run_times": {"about": "Measured hours of all the calculations that this pair draws on, most of which other records share. A card is a GPU.", "programs": ["dft", "dft", "PET-MAD-S 1.6.0", "dft-python", "simple-dftd3 1.7"], "r²SCAN+rVV10": {"core_hours": 2585.43}, "rev-vdW-DF2": {"core_hours": 251.72}, "optB88-vdW": {"core_hours": 262.02}, "HSE06-D3(BJ)": {"core_hours": 2.73, "card_hours": 0.14}, "ωB97M-V": {"core_hours": 6.98, "card_hours": 0.28}, "searches, and other runs": {"core_hours": 888.03, "card_hours": 0.27}}}